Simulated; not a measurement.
{"formula": "SrFe2In9", "space_group": "P6/mmm", "property": "orbital make-up of the electronic states", "method": {"name": "r²SCAN, with Löwdin's projections of the states", "program": "our DFT code", "known_error": "In our tests on 61 crystals, our DFT code and VASP agreed within 0.05 eV on a centre and 1 point on a share nine times in ten, but another choice of orbitals often changes a share by 10 to 60% of itself, and typically moves a centre by 0.1 eV, or by 0.3 for an early metal's d and 0.7 for a metal's p."}, "notes": ["Our DFT code projects the states on free atoms' orbitals, made orthogonal by Löwdin's method, and our own script averages over energy, so counts and shares are approximate.", "A shell's centre is the mean energy of the middle 80% of its filled states, over all its element's atoms, and its marks are the means around their 10% and 90% points. Its count includes its share of the bonds, so a formally empty shell has one too.", "Energies are from the Fermi level, and states are counted down to −12 eV, or −17 for In 5s and In 5p. A shell may have gaps between its marks, so its centre is a mean and needn't be a level. Weight in a distant band can pull a mark far out, and the centre too.", "Densities of states are of both spins, and are converged to about 5%, except beside narrow peaks and in dips. Those at the Fermi level are averaged over about 0.1 eV, so beside a steep edge they take in its tail.", "The rest of the states lies in shells that aren't named, such as most elements' outer s, or in no orbital, as between the atoms. Most metals' empty p shells aren't projected on, so their neighbours' counts and shares take in part of that weight.", "The empty d shell of Sr is projected on for the shares, and not for the counts.", "The d shell of Sr is wide enough to take in part of the neighbours' states, so its weight at the Fermi level can be too high.", "These states are calculated without spin–orbit coupling, which would split In 5p.", "The remaining notes are on the crystal's structure and ground state.", "r²SCAN puts the magnetic metals Cr, Fe and Co too low in energy beside many of their compounds, so one that has been made can seem unstable, most of all where that element is among its competing phases.", "r²SCAN can give a metal moments that are too large, or that the real one lacks, and can choose the wrong order."], "structure": {"cell": {"a": 8.919, "c": 4.177}, "sites": [["Sr", "1a", 0, 0, 0], ["Fe", "2c", "1/3", "2/3", 0], ["In", "3f", 0.5, 0, 0], ["In", "6m", 0.2053, 0.4106, 0.5]], "relaxed_in": "r²SCAN", "starting_structure": "a guess, made by putting other elements into a structure that a learned potential had relaxed, and scaling its cell"}, "values": {"filled_shells": {"Fe 3d": {"electrons_per_atom": 6.9, "centre_eV": -2.25, "lower_mark_eV": -3.7, "upper_mark_eV": -0.5}, "In 5s": {"electrons_per_atom": 1.2, "centre_eV": -5.44, "lower_mark_eV": -8.9, "upper_mark_eV": -1.8}, "In 5p": {"electrons_per_atom": 2.1, "centre_eV": -3.31, "lower_mark_eV": -7.7, "upper_mark_eV": -0.7}}, "states_at_the_fermi_level_per_eV_per_atom": 0.32, "mean_states_per_eV_per_atom_in_ranges_from_the_fermi_level": {"−1.5 to 0 eV": 0.57, "−0.3 to 0 eV": 0.39, "0 to 0.3 eV": 0.25, "0 to 1.5 eV": 0.52}, "shares_at_the_fermi_level_percent": {"Fe 3d": 42, "In 5p": 41, "In 5s": 9, "Sr 4d": 4, "the rest": 4}, "states_at_the_fermi_level_per_eV_per_atom_of_its_element": {"Sr 4d": 0.16, "Fe 3d": 0.8, "In 5s": 0.038, "In 5p": 0.17}}, "ground_state": {"method": "r²SCAN", "program": "our DFT code", "energy_above_hull_meV_per_atom": 95, "magnetic_order": "antiferromagnetic"}, "notes_on_the_results": {"notes": ["Within 1.5 eV of the Fermi level the density of states, per eV and atom and averaged over about 0.1 eV, is highest (0.76) at +1.05 eV. Within 1.5 eV of the Fermi level it is lowest (0.24) at +0.15 eV."]}, "run_times": {"this_property": ["Our DFT code, r²SCAN single point with density of states, 2 runs (24 atoms, 108 k-points, 640-point k-mesh for the density of states, spin-polarised): 3.5 to 4.3 min each on 16 vCPUs.", "Of these, the runs added for the analysis of the shells (methods run: r²SCAN) used 57 vCPU-minutes.", "Of these, the runs added for the analysis of the Fermi level (methods run: r²SCAN) used 68 vCPU-minutes.", "A calculation may also rest on runs that weren't added for it."]}}